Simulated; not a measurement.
{"formula": "Cs4As2S5", "space_group": "Cm", "property": "relaxed structure and formation energy", "method": {"name": "r²SCAN+rVV10", "program": "dft", "known_error": "On compounds with a large volume per atom in our tests, it missed measured formation enthalpies by 0.06 eV per atom and volumes by 1.7% on average. Its competing phases and elements may have used any of our builds. Put on one zero, their energies agreed within 0.13 meV per atom in nine of ten, but about one magnetic run in fifty ended in another state."}, "notes": ["A learned potential took the relaxation's first steps, and DFT finished it. No distortion of lower symmetry was looked for, except any that an order of spins or orbitals brings, so the crystal may be unstable against one.", "The hull is built from a list of measured and predicted phases of these elements, in the same method. Most of those were relaxed by a learned potential and then loosely by DFT, which in a few left the potential's cell as it was.", "A label such as Cs1 counts that element's sites, in the structure's order.", "The formation energy is relative to bcc Cs, grey As and orthorhombic S₈.", "Our list of phases has no other structure of this formula, so none was compared.", "The gap in r²SCAN+rVV10 is typically 20 to 30% too narrow, by our tests."], "structure": {"cell": {"a": 11.428, "b": 7.902, "c": 9.361, "beta": 104.97}, "sites": [["Cs", "2a", 0, 0, 0], ["Cs", "2a", 0.1503, 0, 0.578], ["Cs", "2a", 0.3838, 0, 0.32], ["Cs", "2a", 0.7125, 0, 0.6176], ["As", "2a", 0.472, 0, 0.8481], ["As", "2a", 0.7272, 0, 0.2199], ["S", "2a", 0.6814, 0, 0.9643], ["S", "4b", 0.1323, 0.2766, 0.2789], ["S", "4b", 0.4551, 0.2168, 0.6934]], "relaxed_in": "r²SCAN+rVV10", "before_relaxation": {"source": "a calculated one from the Alexandria database", "space_group": "Cm", "cell": {"a": 11.727, "b": 8.075, "c": 9.593, "beta": 104.05}, "sites": [["Cs", "2a", 0, 0, 0], ["Cs", "2a", 0.148, 0, 0.5724], ["Cs", "2a", 0.3873, 0, 0.3194], ["Cs", "2a", 0.7171, 0, 0.6144], ["As", "2a", 0.4716, 0, 0.8394], ["As", "2a", 0.7221, 0, 0.2089], ["S", "2a", 0.676, 0, 0.9573], ["S", "4b", 0.1335, 0.2781, 0.2755], ["S", "4b", 0.4574, 0.2164, 0.6897]]}}, "values": {"formation_energy_eV_per_atom": -1.014, "energy_above_hull_meV_per_atom": 40, "cohesive_energy_eV_per_atom": 3.25, "band_gap_eV": 2.37, "gap_is_direct": false, "least_direct_gap_eV": 2.49, "density_g_per_cm3": 3.42, "volume_Å3_per_atom": 37.12, "magnetic_order": "none", "dimensions_of_bonding": 3, "is_polar": true, "nearest_neighbours_Å": {"As–S": 2.21, "Cs–S": 3.35}, "neighbours": {"Cs1": "5 S (2 at 3.44 and 3 at 3.57 Å) and 3 As (1 at 4.16 and 2 at 4.18 Å) [2 more As at 4.88 Å]", "Cs2": "6 S (4 at 3.52 and 2 at 3.78 Å) and 1 As at 3.89 Å", "Cs3": "6 S (2 at 3.45, 2 at 3.55 and 2 at 3.79 Å)", "Cs4": "7 S at 3.35 to 3.63 Å and 1 As at 3.77 Å [1 more As at 3.91 Å]", "As1": "3 S (2 at 2.22 and 1 at 2.36 Å) and 2 Cs at 3.89 and 3.91 Å", "As2": "3 S (2 at 2.21 and 1 at 2.31 Å) and 5 Cs at 3.77 to 4.34 Å", "S1": "2 As at 2.31 and 2.36 Å (114° apart) and 2 Cs at 3.35 and 3.57 Å", "S2": "1 As at 2.21 Å and 5 Cs at 3.44 to 3.55 Å", "S3": "1 As at 2.22 Å and 6 Cs at 3.49 to 3.79 Å"}, "lowest_mixture_of_other_formulas": [{"formula": "Cs3AsS4", "space_group": "Pnma", "share_of_atoms": 0.727, "formation_energy_eV_per_atom": -1.112, "structure_is_from": "Alexandria"}, {"formula": "Cs3AsS3", "space_group": "P2_1/c", "share_of_atoms": 0.212, "formation_energy_eV_per_atom": -1.158, "structure_is_by_analogy": true}, {"formula": "As", "share_of_atoms": 0.061}], "energy_above_that_mixture_meV_per_atom": 40}, "notes_on_the_results": {"notes": ["Through its 3 S, each As shares a corner with 1 As (As–S–As 114°). That count leaves out Cs.", "The relaxed crystal is itself among the listed phases, one from Alexandria.", "No moments survive from a start with parallel spins.", "The band gap is indirect, from the zone-boundary point k = (0.5, 0.5, 0) to a point near k = (0.65, 0, 0.32). The least direct gap lies at a point near k = (0.68, 0, 0.34). Here k is in the reciprocal axes of the conventional cell."]}, "run_times": {"relaxation_and_ground_state": ["The learned potential PET-MAD, first guess at the structure, which DFT may not use (11 atoms): 13 s on 4 vCPUs (AMD EPYC).", "r²SCAN+rVV10 single point (11 atoms, 24 k-points, spin-polarised): 17 s on 4 vCPUs (Intel Xeon 6975P-C).", "r²SCAN+rVV10 relaxation, 2 runs (11 atoms): 3 s (96 k-points, 2 steps) and 4 s (24 k-points, 8 steps) on one H100 GPU.", "r²SCAN+rVV10 single point with band energies, 2 runs (11 atoms, 24 k-points): 11 s (bands at 15 k-points) and 21 s (bands at 63 k-points) on 4 vCPUs (Intel Xeon 6975P-C).", "r²SCAN+rVV10 single point with band energies (11 atoms, 24 k-points, bands at 34 k-points): 10 s on 16 vCPUs (Intel Xeon).", "Together these used 6.8 vCPU-minutes and 7 s of an H100."]}}